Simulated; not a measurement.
{"formula": "Ba2BiSbO6", "space_group": "R-3", "property": "surface energy and band edges", "of": {"face": "(0 0 0 1)", "termination": "half a plane of Bi, with Ba at 1.21 Å beneath it as cut"}, "method": {"name": "r²SCAN on a slab", "program": "dft"}, "notes": ["The cut leaves half of one plane on each side, and a face that ends in a whole plane can have very different values.", "The cut breaks 18.7 Ba–O (3.00 Å) and 9.4 Bi–O (2.32 Å) bonds per nm², for the two new faces together.", "The slab is bare and stoichiometric. A learned potential (PET-OMat) chose its cut and starting positions, from which r²SCAN relaxed it.", "The values leave out spin–orbit coupling.", "The remaining notes are on the crystal's structure and ground state.", "With spin–orbit coupling a gap in r²SCAN is usually too narrow, so it needn't be nearer the real one than the gap without."], "caution": "Some of these results are doubtful; see the notes after them.", "structure": {"cell": {"a": 6.08, "c": 14.73}, "sites": [["Ba", "6c", 0, 0, 0.251], ["Bi", "3a", 0, 0, 0], ["Sb", "3b", 0, 0, 0.5], ["O", "18f", 0.027, 0.4679, 0.2448]], "relaxed_in": "r²SCAN", "starting_structure": "a measured one from the Crystallography Open Database", "slab": {"atoms": 60, "thickness_A": 14.7, "surface_cell": {"a": 6.08, "b": 10.53, "gamma": 90.0}}}, "values": {"surface_energy_J_per_m2": null, "ionisation_energy_eV": null, "electron_affinity_eV": null}, "ground_state": {"method": "r²SCAN", "program": "dft", "energy_above_hull_meV_per_atom": 0, "magnetic_order": "none"}, "notes_on_the_results": {"notes": ["More than 3.5 Å below the face, neighbouring atoms move 0.5 Å against each other as the slab relaxes, so it may no longer be a piece of this crystal. So its figures are unreliable, and none is given as a value.", "The remaining notes are on the crystal's structure and ground state.", "Without spin–orbit coupling, a wide gap in r²SCAN of an oxide of Bi is typically within about 10% of the measured edge of absorption."], "on_the_method": {"known_error": "None applies, since it gives no value."}}, "run_times": {"this_property": ["The learned potential PET-OMat, first guess at the structure, which DFT may not use (10 atoms): 13 s on 4 vCPUs (AMD EPYC).", "The learned potential PET-OMat, screening and relaxations of candidate slabs, 4 runs (at most 128 atoms): from 1.8 min (1 face) to 6.5 min (12 faces) on 16 vCPUs, summing to 13 min.", "r²SCAN relaxation in a fixed cell, 5 runs (6 k-points, cell with vacuum): from 29 s (40 atoms, 7 steps) to 2.8 min (100 atoms, 10 steps) on 16 vCPUs (Intel Xeon), summing to 5.7 min.", "r²SCAN single point, 6 runs (cell with vacuum): from 19 s (40 atoms, 12 k-points) to 2.6 min (100 atoms, 8 k-points) on 16 vCPUs (Intel Xeon), summing to 5.7 min.", "r²SCAN single point, 4 runs: from 15 s (10 atoms, 96 k-points) to 40 s (40 atoms, 4 k-points, cell with vacuum) on 4 vCPUs (Intel Xeon), summing to 91 s.", "r²SCAN single point with band energies, 2 runs (cell with vacuum): 2.1 min (60 atoms, 12 k-points, bands at 20 k-points) and 3.1 min (100 atoms, 8 k-points, bands at 17 k-points) on 16 vCPUs (Intel Xeon).", "r²SCAN single point with band energies, 2 runs (10 atoms, bands at 1 k-point): 7 s (4×4×4 k-mesh) and 12 s (50 k-points) on 4 vCPUs (Intel Xeon).", "HSE06 single point with band energies (10 atoms, 4×4×4 k-mesh, bands at 2 k-points): 12 s on 16 vCPUs (AMD EPYC).", "HSE06 single point, 2 runs (4 k-points, cell with vacuum): 67 s (40 atoms) and 92 s (60 atoms) on 16 vCPUs (Intel Xeon).", "Together these used 8.7 vCPU-hours.", "These runs were for 3 cuts of its faces together."]}}